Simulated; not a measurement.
{"formula": "Fe10O11", "space_group": "P-1", "property": "lattice thermal conductivity", "of": {"temperature_K": 600}, "method": {"name": "the phonons' Boltzmann equation with three-phonon, four-phonon and isotope scattering but none by spins, and wave-like tunnelling between branches, on forces from r²SCAN+U", "program": "The DFT code, phono3py 4.13 and FourPhonon 1.3, with our own scripts for the force constants", "known_error": "Our test against measurement left out runs that failed such a check."}, "notes": ["The forces are those of the antiferromagnetic state that was calculated, at 0 K. Heat that the spins carry is left out, and so is their scattering of phonons. That scattering would lower the lattice's part, above all where the spins are disordered. In our test at 300 K, MnF₂, MnO and MnTe, and NiO and Fe₂O₃ with a U, came out at 0.7 to 1.4 times their measured conductivities, but Cr₂O₃ at 3.4 times.", "An element's sites are numbered in the order in which the structure lists them.", "Wavevectors q are in the reciprocal axes of the conventional cell.", "The remaining notes are on the crystal's structure and ground state.", "In our tests on oxides, the gap in r²SCAN with a U missed measured ones by 0.5 eV on average, and was about as often too wide as too narrow.", "r²SCAN+U can choose the wrong magnetic order, or give one to a crystal that really has none."], "caution": "Some of these results are doubtful; see the notes after them.", "structure": {"cell": {"a": 5.339, "b": 6.699, "c": 6.773, "alpha": 107.16, "beta": 99.28, "gamma": 104.33}, "sites": [["Fe", "2i", 0.0603, 0.6857, 0.9179], ["Fe", "2i", 0.1551, 0.0552, 0.7387], ["Fe", "2i", 0.2255, 0.402, 0.5641], ["Fe", "2i", 0.324, 0.7678, 0.3607], ["Fe", "2i", 0.4115, 0.1606, 0.1838], ["O", "1a", 0, 0, 0], ["O", "2i", 0.0809, 0.3748, 0.8282], ["O", "2i", 0.1752, 0.7235, 0.6535], ["O", "2i", 0.2567, 0.072, 0.4485], ["O", "2i", 0.3288, 0.447, 0.2904], ["O", "2i", 0.4409, 0.8397, 0.0965]], "relaxed_in": "r²SCAN+U (U = 2.5 eV on Fe)", "starting_structure": "a calculated one from the Materials Project"}, "values": {"conductivity_W_per_m_K": null}, "ground_state": {"method": "r²SCAN+U", "program": "dft", "energy_above_hull_meV_per_atom": 51, "magnetic_order": "antiferromagnetic"}, "notes_on_the_results": {"notes": ["Those differ slightly, which adds to the error of any difference between the runs, and can by itself fail a check.", "The conductivity isn't settled, since the fitted force constants miss the cubic forces by 48.9%, where the limit is 25%. That is a failure of the fit, which in a magnet or a metal can come of the electrons changing their state as the atoms move.", "In displacements as large as thermal motion's at 600 K the cubic forces are 30.7% of the harmonic ones, and we trust force constants of the lattice at rest only up to 30%. Its phonons' widths are on average 8.4% of their frequencies, where we trust this perturbation theory only up to 8%. The solution itself came to 2.54 W/(m K), as a mean over directions. That and the figures below may be far off, and count as no values. In our tests, crystals that were too anharmonic mostly came out at 0.4 to 0.9 times their measured conductivities, but CuI at 4 times. The force constants were fitted to the forces in 70 randomly displaced supercells, with Born charges found by perturbation theory with PBEsol+U, on the crystal as relaxed in that, with a U of 3.5 eV on Fe.", "By direction, the solution came to 2.54 W/(m K) along a, 2.54 along b and 2.50 along c, and its principal values are 2.40, 2.49 and 2.72. The lowest lies 42° from c.", "The heat capacity is 3.82 MJ/(m³ K). In displacements as large as classical thermal motion's, the cubic forces are 31% of the harmonic ones. The strongest bonds set that figure, which says little of a loosely held atom. Over all the modes, most of which carry little heat, the phonons' widths are on average 8.4% of their frequencies. Four-phonon collisions make 11% of the scattering of those that carry the heat.", "Half of the heat is carried by phonons below 72 cm⁻¹, and nine tenths below 203, in a spectrum that reaches 565. Half is carried by free paths of over 9.4 nm, in modes that hold 0.64% of the heat capacity. Half is carried by phonons that are faster than 3.2 km/s, and half by those that live longer than 2.5 ps. These medians follow whichever modes still carry the heat, so more scattering can raise them.", "By frequency, in steps of 50 cm⁻¹ from zero, the shares of the heat are 22, 50, 12, 6, 5 and 2%, with 4% above 300. By branch, counted from the lowest at each wavevector, the first 6 carry 31, 21, 26, 2, 1 and 1%, and the other 57 together 18%.", "These are the 8 modes with the largest shares of the heat on this mesh of 343 wavevectors, each with its number of equivalent wavevectors, its frequency, speed and lifetime, and their joint share: branch 3 at q = (0, 0, 1/7), ×2, 51 cm⁻¹, 6.6 km/s, 6.4 ps, 3.0%; branch 3 at q = (0, 1/7, −1/7), ×2, 58 cm⁻¹, 6.4 km/s, 5.1 ps, 2.4%; branch 3 at q = (1/7, 0, −1/7), ×2, 69 cm⁻¹, 6.5 km/s, 4.5 ps, 2.4%; branch 3 at q = (1/7, −1/7, 0), ×2, 69 cm⁻¹, 6.7 km/s, 4.0 ps, 2.4%; branch 2 at q = (1/7, 0, 0), ×2, 34 cm⁻¹, 3.7 km/s, 12 ps, 2.2%; branch 1 at q = (1/7, 0, 0), ×2, 29 cm⁻¹, 3.2 km/s, 13 ps, 1.8%; branch 3 at q = (0, 1/7, 0), ×2, 54 cm⁻¹, 6.8 km/s, 3.4 ps, 1.8%; branch 1 at q = (1/7, −1/7, 0), ×2, 32 cm⁻¹, 3.1 km/s, 13 ps, 1.7%. The modes nearest Γ also stand for the longer waves that the mesh misses, so their shares, and those of the lowest frequencies, depend on the mesh.", "It would be 8% higher without four-phonon scattering, the same with one isotope of each element, and the same by relaxation times. Tunnelling between modes gives 36% of it, or 0.92 W/(m K), which is left out of the shares of the heat above. Our own correction for the longest sound waves, which phono3py's mesh samples poorly, gives 10% of the conductivity. In grains of 100 nm, whose walls scatter every phonon, it is 2.32 W/(m K), or 91% as much. That includes 0.92 W/(m K) of tunnelling, which was calculated again with the walls' scattering added to the modes' widths. Of the heat in those grains, tunnelling aside, half is carried below 80 cm⁻¹ and nine tenths below 214, and the lowest three branches carry 75%. With tunnelling, the conductivity within such a grain is 2.29 W/(m K) along a, 2.35 along b and 2.28 along c. Tunnelling isn't calculated again for the mean values without four-phonon scattering and with one isotope of each element, but is held at 0.92 W/(m K).", "By the fitted force constants, the lowest optical mode at Γ is 129 cm⁻¹, with 92% of its kinetic energy on Fe (29% on Fe2 and 25% on Fe3); and the lowest mode of the waves that double the cell, at q = (0, 1/2, 0), is 76 cm⁻¹, with 80% of its kinetic energy on Fe (28% on Fe2 and 20% on Fe5) and 20% on O. A mode can be low because its atoms are heavy, so these shares needn't show which atom is held most loosely.", "At 600 K its phonons are strongly damped. Heat then also shifts their frequencies, which is left out, and can change the value by a third or more. This cell is nearly made up of copies of a smaller one, whose branches it folds together, so tunnelling's share isn't settled. In our test, on structures that a learned potential relaxed and with its forces, practically pure MgO, Si and AlN in cells of 16 to 64 atoms got 11 to 25% less conductivity than in their own cells, and up to 22% of it counted as tunnelling, against under 1%.", "A separate calculation of its harmonic spectrum, by frozen waves, found no imaginary mode at its own wavevectors.", "The remaining notes are on the crystal's structure and ground state.", "Another structure of this formula, one from the Materials Project in space group P-1 too but with its atoms arranged differently, lies 9 meV per atom below the crystal.", "The lowest calculated mixture of competing phases rests on the fitted energy of Fe, with which that metal's compounds are usually off by 0.1 eV for each of its atoms, and seldom by over 0.3. Alloys and other metal-rich compounds of Fe are left out in r²SCAN+U, and one of them might lower the mixture."]}, "run_times": {"this_property": ["Drawing of randomly displaced supercells: 5 s on 4 vCPUs (AMD EPYC).", "r²SCAN+U single point, 69 runs (spin-polarised): from 5.1 min (168 atoms, 4 k-points) to 88 min (210 atoms, 2×2×2 k-mesh) on 16 vCPUs (Intel Xeon), summing to 21 h.", "r²SCAN+U single point (210 atoms, 4 k-points, spin-polarised): 22 min on 32 vCPUs (Intel Xeon).", "r²SCAN+U single point, with its SCF unconverged, 4 runs (spin-polarised): from 43 min (210 atoms, 2 k-points) to 85 min (126 atoms, 2×2×2 k-mesh) on 16 vCPUs (Intel Xeon), summing to 3.6 h.", "r²SCAN+U single point, 4 runs (spin-polarised): from 70 min (126 atoms, 6 k-points) to 3.3 h (126 atoms, 2×2×2 k-mesh) on 32 vCPUs (Intel Xeon), summing to 10 h.", "PBEsol+U single point, 3 runs (42 atoms, spin-polarised): from 33 s (24 k-points) to 44 s (96 k-points) on 16 vCPUs (Intel Xeon), summing to 1.9 min.", "PBEsol+U search for the lowest filling of the orbitals (42 atoms, 8 k-points, spin-polarised, light settings): 47 s on 16 vCPUs (AMD EPYC).", "PBEsol+U relaxation (42 atoms, 48 k-points, spin-polarised, 6 steps): 60 s on 16 vCPUs (Intel Xeon).", "PBEsol+U single point with band energies, 2 runs (42 atoms, 96 k-points, spin-polarised): 31 s (bands at 29 k-points) and 2.0 min (bands at 172 k-points) on 16 vCPUs.", "PBEsol+U DFPT permittivity and Born charges with their ground state (42 atoms, 64 k-points, 64-point k-mesh for the field's response in a reduced basis, spin-polarised): 29 min on 32 vCPUs (Intel Xeon).", "phono3py and FourPhonon, phonon Boltzmann transport with three-phonon scattering and randomly sampled four-phonon processes, after a fit of force constants to given forces (21 atoms, 343 three-phonon q-points): 17 min on 16 vCPUs (AMD EPYC).", "Together these used 761 vCPU-hours."]}}